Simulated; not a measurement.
{"material": "Bi(0001) on C-ended WC(0001) (tungsten carbide structure)", "family": "metal films on conducting carbides and nitrides", "design": {"metal": "Bi(0001)", "substrate": "WC(0001):C"}, "interface": "Bi(0001) on C-ended WC(0001) (tungsten carbide structure)", "metal_structure": "α-arsenic", "model": "A clean film on a clean face, at 0 K. It is strained to a common cell with at least six of its atoms to a layer, and never to a smaller one or a multiple of that, even where the two lattices match, so it usually meets the face at many different sites. The work of adhesion is the work to part them, or twice the metal's surface energy if that is less. The contact angle follows from it by the Young–Dupré equation.", "method": "r²SCAN+rVV10 with PAW at 450 eV, in the DFT code. The learned potential PET-MAD searched for the face's reconstruction and the film's placing, and DFT relaxed the lowest that it found, with the ceramic's lower half held and the film's outer layers rigid. There is no dipole correction. The metal's surface energy is for the film's own strain, by r²SCAN+rVV10, with its own PAW datasets and a smooth cutoff centred on 330 eV. The crystal was strained in the plane as the film is, and its planes' spacing was relaxed. A slab of eight such planes, with one cell in the plane and so no room to reconstruct, was relaxed, and counted from that crystal. With no strain that method gives 0.31 J/m², against 0.31 at 450 eV in the DFT code. Each material's crystal, the ceramic's surface energy and an insulator's band edges were calculated once beforehand, and aren't among this design's timed runs. The crystals and edges are from the DFT code, and a surface energy whose method isn't given above is from the DFT code.", "check_against_measurements": {"summary": "The work of adhesion was compared with published wetting, mostly read at second hand (Samsonov 1980, Xiao 1996, Nicholas 1998, Frage 2002, and others). Nearly all is of liquid drops, whose works were divided by 0.78, the median ratio of the liquids' measured tensions to the calculated surface energies. Only six pairs on these crystals were scored, too few for a verdict. Changes between Ag, Cu, Co and Ni on TiN were 0.89 J/m² off, against 1.68 for predicting none. The one change of substrate was 2.7 J/m² off, against a single doubtful angle for Co on ZrN, so the least change is supported only for a change of metal. On TiN and TiC, Ag, Cu, Co and Sn came out 0.5 to 1.2 J/m² too high. Pairs that reacted in the laboratory or were disputed were left out, though some are allowed here, such as Co on TiC. The angle was not scored, and the height is unchecked. Those six are all on the rock salt structure. Two that were found later, Cu on Mo₂C and Ag on Ti₂SnC, were missed by 0.1 and 0.2 J/m². The second was calculated to wet fully, so its value is just twice silver's surface energy. The other structures are unchecked, as are films of Sb, Bi and compounds.", "properties": {"work of adhesion": {"bar": "missed, with an error in a change of 1.30 J/m² where at most 0.45 was allowed, on 4 independent changes where 8 were needed", "least_change_taken_as_resolved": "1.5 J/m²"}}}, "warnings": ["There is no spin–orbit coupling, which weakens the bonds of metallic bismuth, and lowers the conduction edge of a compound of lead or bismuth."], "caution": "Some of these results are doubtful; see the notes after them.", "work_of_adhesion_J_per_m2": 0.54, "work_to_part_J_per_m2": 1.64, "work_to_part_before_sides_relax_J_per_m2": 3.23, "work_to_part_by_PET_MAD_J_per_m2": 2.01, "given_back_as_sides_relax_J_per_m2": {"film": 1.2, "ceramic": 0.4}, "contact_angle_degrees": 0, "metal_surface_energy_J_per_m2": 0.27, "ceramic_surface_energy_mean_of_both_faces_J_per_m2": 5.39, "first_layer_above_highest_ceramic_atom_angstrom": 1.76, "first_layer_to_nearest_ceramic_atom": {"Bi–W": {"least_angstrom": 2.87, "mean_angstrom": 3.19, "film_atoms": 7, "film_atoms_near_the_least": 4, "near_means_within_angstrom": 0.35}, "Bi–C": {"least_angstrom": 2.2, "mean_angstrom": 2.26, "film_atoms": 7, "film_atoms_near_the_least": 7, "near_means_within_angstrom": 0.35}}, "in_the_top_angstrom_of_a_cell_of_the_bare_face": "1 C", "area_angstrom2": 117.1, "film_principal_strains": [-0.0279, -0.0279], "angle_as_laid_between_film_shortest_in_plane_bond_and_face_shortest_repeat_degrees": 19.1, "k_mesh": [3, 3, 1], "crystals": ["Bi is indexed in R-3m, with a = 4.521 Å, c = 12.034 Å, as DFT relaxed it. It started from the Crystallography Open Database's entry 9009658, which PET-MAD relaxed first."], "structure_relaxed_by_PET_MAD": {"cell_angstrom": [[11.627, 0.0, 0.0], [-5.813, 10.069, 0.0], [0.0, 0.0, 30.816]], "elements": ["W", "W", "W", "W", "W", "W", "W", "W", "W", "W", "W", "W", "W", "W", "W", "W", "C", "C", "C", "C", "C", "C", "C", "C", "C", "C", "C", "C", "C", "C", "C", "C", "W", "W", "W", "W", "W", "W", "W", "W", "W", "W", "W", "W", "W", "W", "W", "W", "C", "C", "C", "C", "C", "C", "C", "C", "C", "C", "C", "C", "C", "C", "C", "C", "W", "W", "W", "W", "W", "W", "W", "W", "W", "W", "W", "W", "W", "W", "W", "W", "C", "C", "C", "C", "C", "C", "C", "C", "C", "C", "C", "C", "C", "C", "C", "C", "Bi", "Bi", "Bi", "Bi", "Bi", "Bi", "Bi", "Bi", "Bi", "Bi", "Bi", "Bi", "Bi", "Bi", "Bi", "Bi", "Bi", "Bi", "Bi", "Bi", "Bi", "Bi", "Bi", "Bi", "Bi", "Bi", "Bi", "Bi", "Bi", "Bi", "Bi", "Bi", "Bi", "Bi", "Bi", "Bi", "Bi", "Bi", "Bi", "Bi", "Bi", "Bi"], "positions_angstrom": [[5.813, 10.069, 5.5], [10.173, 2.517, 5.5], [8.72, 5.034, 5.5], [7.266, 7.551, 5.5], [-2.907, 10.069, 5.5], [1.453, 2.517, 5.5], [-0.0, 5.034, 5.5], [-1.454, 7.551, 5.5], [-0.0, 10.069, 5.5], [4.36, 2.517, 5.5], [2.906, 5.034, 5.5], [1.453, 7.551, 5.5], [2.906, 10.069, 5.5], [7.266, 2.517, 5.5], [5.813, 5.034, 5.5], [4.36, 7.551, 5.5], [-0.0, 1.678, 6.859], [-1.454, 4.195, 6.859], [-2.907, 6.712, 6.859], [-4.36, 9.23, 6.859], [2.906, 1.678, 6.859], [1.453, 4.195, 6.859], [-0.0, 6.712, 6.859], [-1.454, 9.23, 6.859], [5.813, 1.678, 6.859], [4.36, 4.195, 6.859], [2.906, 6.712, 6.859], [1.453, 9.23, 6.859], [8.72, 1.678, 6.859], [7.266, 4.195, 6.859], [5.813, 6.712, 6.859], [4.36, 9.23, 6.859], [0.0, 0.0, 8.296], [-1.453, 2.517, 8.296], [-2.907, 5.034, 8.296], [-4.36, 7.552, 8.296], [2.907, 0.0, 8.296], [1.453, 2.517, 8.296], [-0.0, 5.034, 8.296], [-1.453, 7.552, 8.296], [5.813, 0.0, 8.296], [4.36, 2.517, 8.296], [2.907, 5.034, 8.296], [1.453, 7.552, 8.296], [8.72, 0.0, 8.296], [7.267, 2.517, 8.296], [5.813, 5.034, 8.296], [4.36, 7.552, 8.296], [-0.004, 1.676, 9.673], [-1.454, 4.195, 9.678], [-2.901, 6.712, 9.688], [-4.36, 9.228, 9.676], [2.901, 1.674, 9.66], [1.457, 4.196, 9.671], [-0.0, 6.707, 9.675], [-1.45, 9.232, 9.674], [5.816, 1.679, 9.66], [4.363, 4.201, 9.665], [2.906, 6.715, 9.684], [1.455, 9.232, 9.676], [8.725, 1.68, 9.692], [7.269, 4.199, 9.675], [5.818, 6.718, 9.69], [4.361, 9.234, 9.668], [5.82, 10.069, 11.126], [10.169, 2.508, 11.215], [8.724, 5.044, 11.14], [7.265, 7.545, 11.191], [-2.903, 10.084, 11.176], [1.453, 2.509, 11.214], [0.005, 5.032, 11.146], [-1.429, 7.537, 11.206], [-0.008, 10.084, 11.183], [4.358, 2.522, 11.107], [2.915, 5.032, 11.191], [1.448, 7.543, 11.179], [2.909, 10.078, 11.196], [7.26, 2.52, 11.2], [5.814, 5.041, 11.205], [4.36, 7.559, 11.192], [-0.006, 1.662, 12.415], [-1.453, 4.188, 12.431], [-2.906, 6.73, 12.473], [-4.338, 9.217, 12.452], [2.928, 1.682, 12.374], [1.476, 4.188, 12.392], [0.023, 6.687, 12.436], [-1.432, 9.246, 12.384], [5.791, 1.691, 12.411], [4.36, 4.188, 12.409], [2.901, 6.721, 12.453], [1.44, 9.231, 12.402], [8.69, 1.699, 12.476], [7.268, 4.199, 12.388], [5.82, 6.744, 12.456], [4.365, 9.236, 12.388], [3.168, 18.69, 14.146], [5.724, 10.081, 14.017], [6.024, 15.026, 14.062], [12.988, 9.284, 14.606], [10.205, 12.632, 14.009], [11.586, 16.424, 14.697], [2.729, 15.014, 14.085], [4.118, 17.007, 16.813], [1.293, 18.162, 17.104], [8.046, 10.959, 16.316], [8.619, 16.722, 14.67], [10.894, 10.026, 16.945], [12.399, 13.062, 16.5], [3.014, 11.755, 14.763], [2.241, 15.784, 19.692], [4.732, 8.592, 19.692], [5.563, 12.907, 19.692], [6.394, 17.222, 19.692], [8.885, 10.03, 19.692], [9.715, 14.346, 19.692], [13.037, 11.469, 19.692], [3.902, 17.702, 21.305], [6.394, 10.51, 21.305], [7.224, 14.825, 21.305], [13.868, 9.071, 21.305], [10.546, 11.948, 21.305], [11.376, 16.263, 21.305], [3.072, 13.386, 21.305], [4.732, 15.304, 23.703], [1.411, 18.181, 23.703], [8.055, 12.428, 23.703], [8.885, 16.743, 23.703], [11.376, 9.551, 23.703], [12.207, 13.866, 23.703], [3.902, 10.989, 23.703], [2.241, 15.784, 25.316], [4.732, 8.592, 25.316], [5.563, 12.907, 25.316], [6.394, 17.222, 25.316], [8.885, 10.03, 25.316], [9.715, 14.346, 25.316], [13.037, 11.469, 25.316]]}, "structure_relaxed_by_DFT": {"cell_angstrom": [[11.627, 0.0, 0.0], [-5.813, 10.069, 0.0], [0.0, 0.0, 30.816]], "elements": ["W", "W", "W", "W", "W", "W", "W", "W", "W", "W", "W", "W", "W", "W", "W", "W", "C", "C", "C", "C", "C", "C", "C", "C", "C", "C", "C", "C", "C", "C", "C", "C", "W", "W", "W", "W", "W", "W", "W", "W", "W", "W", "W", "W", "W", "W", "W", "W", "C", "C", "C", "C", "C", "C", "C", "C", "C", "C", "C", "C", "C", "C", "C", "C", "W", "W", "W", "W", "W", "W", "W", "W", "W", "W", "W", "W", "W", "W", "W", "W", "C", "C", "C", "C", "C", "C", "C", "C", "C", "C", "C", "C", "C", "C", "C", "C", "Bi", "Bi", "Bi", "Bi", "Bi", "Bi", "Bi", "Bi", "Bi", "Bi", "Bi", "Bi", "Bi", "Bi", "Bi", "Bi", "Bi", "Bi", "Bi", "Bi", "Bi", "Bi", "Bi", "Bi", "Bi", "Bi", "Bi", "Bi", "Bi", "Bi", "Bi", "Bi", "Bi", "Bi", "Bi", "Bi", "Bi", "Bi", "Bi", "Bi", "Bi", "Bi"], "positions_angstrom": [[5.813, 10.069, 5.5], [10.173, 2.517, 5.5], [8.72, 5.034, 5.5], [7.266, 7.551, 5.5], [-2.907, 10.069, 5.5], [1.453, 2.517, 5.5], [-0.0, 5.034, 5.5], [-1.454, 7.551, 5.5], [-0.0, 10.069, 5.5], [4.36, 2.517, 5.5], [2.906, 5.034, 5.5], [1.453, 7.551, 5.5], [2.906, 10.069, 5.5], [7.266, 2.517, 5.5], [5.813, 5.034, 5.5], [4.36, 7.551, 5.5], [-0.0, 1.678, 6.859], [-1.454, 4.195, 6.859], [-2.907, 6.712, 6.859], [-4.36, 9.23, 6.859], [2.906, 1.678, 6.859], [1.453, 4.195, 6.859], [-0.0, 6.712, 6.859], [-1.454, 9.23, 6.859], [5.813, 1.678, 6.859], [4.36, 4.195, 6.859], [2.906, 6.712, 6.859], [1.453, 9.23, 6.859], [8.72, 1.678, 6.859], [7.266, 4.195, 6.859], [5.813, 6.712, 6.859], [4.36, 9.23, 6.859], [0.0, 0.0, 8.296], [-1.453, 2.517, 8.296], [-2.907, 5.034, 8.296], [-4.36, 7.552, 8.296], [2.907, 0.0, 8.296], [1.453, 2.517, 8.296], [0.0, 5.034, 8.296], [-1.453, 7.552, 8.296], [5.813, 0.0, 8.296], [4.36, 2.517, 8.296], [2.907, 5.034, 8.296], [1.453, 7.552, 8.296], [8.72, 0.0, 8.296], [7.267, 2.517, 8.296], [5.813, 5.034, 8.296], [4.36, 7.552, 8.296], [-0.004, 1.675, 9.663], [-1.456, 4.197, 9.662], [-2.905, 6.712, 9.668], [-4.363, 9.228, 9.654], [2.904, 1.678, 9.654], [1.451, 4.194, 9.659], [-0.002, 6.71, 9.668], [-1.452, 9.224, 9.657], [5.815, 1.681, 9.654], [4.361, 4.2, 9.655], [2.907, 6.716, 9.67], [1.455, 9.23, 9.661], [8.719, 1.68, 9.675], [7.267, 4.197, 9.667], [5.81, 6.712, 9.67], [4.358, 9.231, 9.658], [5.826, 10.057, 11.124], [10.175, 2.512, 11.176], [8.713, 5.046, 11.131], [7.261, 7.541, 11.149], [-2.907, 10.076, 11.167], [1.445, 2.517, 11.171], [-0.003, 5.024, 11.138], [-1.43, 7.542, 11.178], [0.002, 10.079, 11.144], [4.352, 2.518, 11.112], [2.916, 5.035, 11.172], [1.447, 7.551, 11.163], [2.914, 10.076, 11.188], [7.268, 2.516, 11.182], [5.809, 5.046, 11.18], [4.356, 7.556, 11.171], [0.002, 1.665, 12.364], [-1.465, 4.168, 12.371], [-2.917, 6.731, 12.417], [-4.339, 9.207, 12.392], [2.904, 1.666, 12.328], [1.498, 4.168, 12.347], [0.026, 6.695, 12.376], [-1.401, 9.29, 12.33], [5.791, 1.692, 12.355], [4.354, 4.185, 12.357], [2.888, 6.725, 12.396], [1.446, 9.242, 12.346], [8.731, 1.687, 12.414], [7.226, 4.169, 12.352], [5.836, 6.76, 12.397], [4.364, 9.223, 12.348], [3.22, 18.611, 14.025], [5.757, 10.082, 13.994], [6.007, 15.018, 14.017], [13.031, 9.345, 14.549], [10.18, 12.6, 13.981], [11.582, 16.407, 14.617], [2.721, 15.015, 14.044], [4.244, 16.978, 16.664], [1.4, 18.045, 17.026], [8.188, 10.842, 16.282], [8.617, 16.729, 14.608], [11.056, 9.978, 16.964], [12.413, 13.005, 16.484], [3.071, 11.816, 14.699], [2.24, 15.78, 19.553], [4.732, 8.588, 19.553], [5.562, 12.903, 19.553], [6.392, 17.218, 19.553], [8.884, 10.026, 19.553], [9.714, 14.342, 19.553], [13.036, 11.465, 19.553], [3.901, 17.698, 21.166], [6.392, 10.506, 21.166], [7.223, 14.821, 21.166], [13.867, 9.067, 21.166], [10.545, 11.944, 21.166], [11.375, 16.26, 21.166], [3.071, 13.383, 21.166], [4.732, 15.301, 23.564], [1.41, 18.178, 23.564], [8.054, 12.424, 23.564], [8.884, 16.739, 23.564], [11.375, 9.547, 23.564], [12.206, 13.862, 23.564], [3.901, 10.985, 23.564], [2.24, 15.78, 25.177], [4.732, 8.588, 25.177], [5.562, 12.903, 25.177], [6.392, 17.218, 25.177], [8.884, 10.026, 25.177], [9.714, 14.342, 25.177], [13.036, 11.465, 25.177]]}, "work_of_adhesion_is_capped": "The calculated work to part is larger than the metal's own work of cohesion, so the work of adhesion is the latter. The work to part is the interface's, and a margin of under about 0.1 J/m² doesn't settle which would break first.", "notes_on_the_results": {"warnings": ["The first layer's atoms have moved sideways against one another by 0.7 Å in rms, so that layer has turned or rearranged under the rest of the film, and the results are for that structure. In PET-MAD this placing takes 2.01 J/m² to part, against a median of 1.92 for all 16.", "Relaxed from where they part, the two sides would give 1.89 J/m². The work to part is less, since a side lies lower when it's relaxed as it was first made.", "To fit the cell, the film's area is reduced by over 5%. The metal's surface energy is that strained film's. The comparison with measurements used unstrained ones, so it doesn't test this one.", "The work to part, the contact angle and any cap on the work of adhesion are the strained film's too. A thick film or a drop would shed the strain, and its values would need a less strained cell.", "In every placing that PET-MAD tried, some atom left its layer, so this interface is not abrupt."]}, "run_times": ["search of a film's placings with PET-MAD (138 atoms): 315 s on 16 vCPUs (AMD EPYC).", "r²SCAN+rVV10 relaxation of a slab, 6 runs (42 to 138 atoms): 85 to 2,249 s each on 16 vCPUs (Intel Xeon).", "r²SCAN+rVV10 relaxation of a metal's crystal and slab, 2 runs (2 to 8 atoms): 14 to 25 s each on 16 vCPUs (AMD EPYC)."]}